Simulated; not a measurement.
{"formula": "Pt5Te4", "space_group": "P2_1/c", "property": "relaxed structure and formation energy", "method": {"name": "r²SCAN", "program": "our DFT code", "known_error": "On compounds other than oxides and halides in our tests, it missed measured formation enthalpies by 0.06 eV per atom and volumes by 1.6% on average. Its competing phases and elements may have used any of our builds. Put on one zero, their energies agreed within 0.13 meV per atom in nine of ten, but about one magnetic run in fifty ended in another state."}, "notes": ["A learned potential took the relaxation's first steps, and DFT finished it. No distortion of lower symmetry was looked for, except any that an order of spins or orbitals brings, so the crystal may be unstable against one.", "The values with spin–orbit coupling rest on a further run, with no atom moved. All the others leave it out. In our tests on six compounds, our DFT code and VASP differed by 0.01 eV per atom on average in the coupling's effect on the formation energy.", "The hull is built from a list of measured and predicted phases of these elements, in the same method. Most of those were relaxed by a learned potential and then loosely by DFT, which in a few left the potential's cell as it was.", "In our tests the cohesive energies of 22 transition metals missed by 0.4 eV per atom on average, and a compound carries its elements' errors in proportion.", "The states at the Fermi level are averaged over about 0.1 eV.", "A label such as Pt1 counts that element's sites, in the structure's order.", "The formation energy is relative to fcc Pt and trigonal Te.", "Our list of phases has no other structure of this formula, so none was compared."], "values": {"formation_energy_eV_per_atom": -0.335, "energy_above_hull_meV_per_atom": 4, "cohesive_energy_eV_per_atom": 4.5, "band_gap_eV": 0.0, "states_at_fermi_level_per_eV_per_atom": 0.33, "unenhanced_sommerfeld_coefficient_mJ_per_K2_per_mol_of_atoms": 0.77, "density_g_per_cm3": 12.55, "volume_Å3_per_atom": 21.85, "magnetic_order": "none", "formation_energy_with_spin_orbit_eV_per_atom": -0.298, "band_gap_with_spin_orbit_eV": 0.0, "states_at_fermi_level_with_spin_orbit_per_eV_per_atom": 0.31, "dimensions_of_bonding": 3, "is_polar": false, "nearest_neighbours_Å": {"Pt–Te": 2.58}, "neighbours": {"Pt1": "2 Te at 2.58 Å and 4 Pt at 2.81 Å", "Pt2": "4 Te (2 at 2.58, 1 at 2.72 and 1 at 2.77 Å) and 2 Pt at 2.76 and 2.81 Å [PtTe₄, with angles of 76 to 164°; 1 more Te at 3.57 Å]", "Pt3": "3 Te (1 at 2.59 and 2 at 2.64 Å) and 3 Pt (1 at 2.76, 1 at 2.81 and 1 at 2.89 Å)", "Te1": "4 Pt (2 at 2.58, 1 at 2.59 and 1 at 2.77 Å)", "Te2": "4 Pt (1 at 2.58, 2 at 2.64 and 1 at 2.72 Å)"}, "lowest_mixture_of_other_formulas": [{"formula": "PtTe", "space_group": "R-3m", "share_of_atoms": 0.889, "formation_energy_eV_per_atom": -0.381, "structure_is_from": "the Materials Project"}, {"formula": "Pt", "share_of_atoms": 0.111}], "energy_above_that_mixture_meV_per_atom": 4}, "structure": {"cell": {"a": 6.936, "b": 4.923, "c": 11.766, "beta": 101.82}, "sites": [["Pt", "2a", 0, 0, 0], ["Pt", "4e", 0.2222, 0.1641, 0.6717], ["Pt", "4e", 0.3303, 0.6654, 0.0057], ["Te", "4e", 0.0889, 0.1363, 0.362], ["Te", "4e", 0.4816, 0.5452, 0.3563]], "relaxed_in": "r²SCAN", "before_relaxation": {"source": "a calculated one from the Open Quantum Materials Database", "space_group": "P2_1/c", "cell": {"a": 6.969, "b": 4.907, "c": 11.79, "beta": 101.58}, "sites": [["Pt", "2a", 0, 0, 0], ["Pt", "4e", 0.2221, 0.1671, 0.6721], ["Pt", "4e", 0.3307, 0.6635, 0.0058], ["Te", "4e", 0.0887, 0.1355, 0.3613], ["Te", "4e", 0.48, 0.5428, 0.356]]}}, "notes_on_the_results": {"notes": ["Through its 2 Te, Pt1 shares corners with 6 Pt (Pt–Te–Pt 101 to 115°). Through its 4 Te, Pt2 shares corners with 12 Pt (Pt–Te–Pt 100 to 121°). Through its 3 Te, Pt3 shares an edge with 1 Pt, and corners with 7 Pt (Pt–Te–Pt 100 to 117°).", "The relaxed crystal is itself among the listed phases, one built by analogy with a form of Pt₅Se₄.", "No lower state came from starting with parallel spins."]}, "run_times": {"relaxation_and_ground_state": ["The learned potential PET-MAD, first guess at the structure, which DFT may not use (18 atoms): 13 s on 4 vCPUs (AMD EPYC).", "Our DFT code, r²SCAN single point, 4 runs (18 atoms): from 15 s (80 k-points, light settings) to 49 s (252 k-points) on 4 vCPUs, summing to 2.2 min.", "Our DFT code, r²SCAN single point (18 atoms, 80 k-points, spin-polarised, light settings): 15 s on 16 vCPUs (AMD EPYC).", "Our DFT code, r²SCAN relaxation (18 atoms, 108 k-points, 6 steps): 4 s on one H100 GPU.", "Our DFT code, r²SCAN single point with band energies (18 atoms, 120 k-points, bands at 180 k-points): 4 s on one H100 GPU.", "Our DFT code, r²SCAN single point with density of states (18 atoms, 50 k-points, 400-point k-mesh for the density of states): 24 s on 16 vCPUs (AMD EPYC).", "Our DFT code, r²SCAN+SOC single point with density of states (18 atoms, 50 k-points, 400-point k-mesh for the density of states): 2.0 min on 16 vCPUs (AMD EPYC).", "Together these used 52 vCPU-minutes and 8 s of an H100."]}}